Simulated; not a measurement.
{"formula": "RbTi2Br9", "space_group": "P2/c", "property": "doping limits", "method": {"name": "r²SCAN+rVV10 supercells of the charged native defects, at one k-point, corrected for their size, and set against HSE06's band edges", "program": "VASP 6.6.1, with our DFT code for the band edges and the permittivity, and pydefect 0.10.1 for the correction", "known_error": "Where two crystals' limits differed by 0.75 eV or more, the one with the lower value had reached the higher measured carrier density in 26 of 26 p-type pairs, mostly against three oxides, and 36 of 47 n-type ones, and in wide gaps the limits can be too hopeful by 0.7 eV or more."}, "notes": ["A limit is the Fermi level at which the first of these native defects costs nothing, and says nothing of whether a dopant dissolves or is shallow. The growth may be as rich in Br as the element is at 0 K, and isn't limited by the hot gas.", "The remaining notes are on the crystal's structure and ground state.", "The gap of a halide in r²SCAN+rVV10 is typically 25 to 35% too narrow, by our tests."], "structure": {"cell": {"a": 9.571, "b": 6.518, "c": 12.564, "beta": 113.09}, "sites": [["Rb", "2e", 0, 0.0856, 0.25], ["Ti", "4g", 0.3233, 0.245, 0.6321], ["Br", "2f", 0.5, 0.4571, 0.25], ["Br", "4g", 0.1067, 0.3985, 0.6534], ["Br", "4g", 0.2036, 0.0782, 0.0553], ["Br", "4g", 0.2944, 0.4022, 0.4541], ["Br", "4g", 0.4112, 0.0904, 0.8443]], "relaxed_in": "r²SCAN+rVV10", "starting_structure": "a guess, made by putting other elements into another crystal's structure, and relaxing or resizing it with learned potentials"}, "values": {"host_band_gap_eV": 2.69, "p_type_limit_above_valence_band_eV": null, "n_type_limit_below_conduction_band_eV": 0.32, "growth_for_these_limits": "the best for each doping"}, "ground_state": {"method": "r²SCAN+rVV10", "program": "our DFT code", "energy_above_hull_meV_per_atom": 5, "magnetic_order": "none"}, "notes_on_the_results": {"notes": ["The limits are from vacancies of Rb, Ti and Br; the vacancy of a whole Ti₂Br₉ ion; interstitial Rb, Ti and Br; the antisites Br on Rb, Br on Ti, Rb on Br, Ti on Br and Ti on Rb. Of the sites of Br, only three were calculated. Net charges are in brackets, with any spin. With its electrons paired, each is taken at its usual charges, or, if it has none, at growing charges of both signs, up to one that is too great for it, and beyond 4 only as far as its ions' full charges lead. Unpaired electrons are tried where one of those states has a level for them. A listed state needn't be the defect's stable one anywhere in the gap, and at a high charge may include carriers that the host traps beside it. No molecular ion was calculated as an interstitial. The supercell has 48 atoms, and its images lie 11.6 Å apart. There, at one mean-value k-point, away from Γ, VASP relaxed 109 defect structures with PBEsol, and then, with r²SCAN+rVV10, each defect's best at each charge that it held. A relaxation stops, often at its first step in the second functional, once it is predicted to gain under 4 meV more in the first or 8 meV in the second, and that gain is counted. One that runs out of steps may have up to 50 meV left. The size correction (after Kumagai and Oba) uses a static permittivity of 6.6 to 10.7 by axis.", "Aligned by the mean electrostatic potential, HSE06's valence-band top lies 0.44 eV below r²SCAN+rVV10's, and its conduction-band bottom 0.43 eV above r²SCAN+rVV10's, whose gap is 1.82 eV with the supercell's settings. HSE06 can make a gap this wide too narrow, and both limits too hopeful. In our tests the limits were up to 0.7 eV too hopeful in main-group oxides and nitrides, and the gaps fell shortest in salts, while those of titanates and a tantalate were about right. The chemical potentials are bounded by the crystal's competing phases, calculated in our DFT code with r²SCAN+rVV10 at 0 K. Any lower form of its own formula is ignored. These energies put the crystal 5 meV per atom above its competing phases of other formulas, which is within the functional's error, so it is taken as level with them, which narrows the chemical potentials' range or fixes them.", "p-type limit: not settled, since the whole cell rearranged around Br on Ti (3+), which might pin first. The structures that did settle put it at 0.07 eV or more, counted from the valence-band top into the gap. With the Fermi level at that value, interstitial Br (+) and Rb on Br (2+) cost nothing. This is with chemical potentials, counted from the elements at 0 K, of −4.35 eV for Rb, −6.66 eV for Ti and −0.01 eV for Br, in equilibrium with solid Rb₂TiBr₆ (structure by analogy) and solid TiBr₄ (structure by analogy). The limit depends on how stable solid Rb₂TiBr₆ and solid TiBr₄ really are, for which only a predicted structure was used.", "In that growth, with the Fermi level at the valence-band top, the formation energies, in the order in which the donors would pin it, are −0.07 eV for interstitial Br (+), −0.13 eV for Rb on Br (2+), 0.01 eV for Ti on Rb (3+), 0.02 eV for the Br vacancy (+), 0.27 eV for Br on Rb (2+), 0.45 eV for interstitial Ti (3+, spin 1/2), 0.61 eV for interstitial Ti (4+), 1.17 eV for Br on Rb (4+), 1.18 eV for Ti on Br (4+, spin 1/2), 1.76 eV for Ti on Br (5+), 0.71 eV for Br on Ti (2+, spin 1/2), 1.14 eV for Br on Rb (3+, spin 1/2), 1.81 eV for Ti on Br (3+, spin 1), 0.91 eV for the Ti₂Br₉ vacancy (+), 0.96 eV for Br on Ti (+), 1.28 eV for Rb on Br (+, spin 1/2), 3.26 eV for Ti on Br (2+, spin 1/2) and 7.05 eV for Ti on Br (+). Where a defect costs more at a greater charge, by these energies it never takes that charge with the Fermi level in the gap. For interstitial Rb (+) there is only a rough estimate from PBEsol, by which it would pin the Fermi level later. Interstitial Br (+) has 2 Br at 2.52 Å, and 2 Br atoms have moved 0.7 Å away from it.", "n-type limit: 0.32 eV, counted from the conduction-band bottom into the gap. With the Fermi level there, the Rb vacancy (−) costs nothing. This is with chemical potentials, counted from the elements at 0 K, of −3.42 eV for Rb, −2.96 eV for Ti and −0.93 eV for Br, in equilibrium with solid Rb₂TiBr₆ (structure by analogy), solid TiBr₄ (structure by analogy) and solid TiBr₃ from the Materials Project. The limit depends on how stable solid Rb₂TiBr₆ and solid TiBr₄ really are, for which only a predicted structure was used.", "In that growth, with the Fermi level at the conduction-band bottom, the formation energies, in the order in which the acceptors would pin it, are −0.32 eV for the Rb vacancy (−), 0.91 eV for Br on Rb (2−), 0.62 eV for the Br vacancy (−), 4.16 eV for the Ti vacancy (4−), 3.58 eV for the Ti vacancy (3−, spin 1/2), 1.39 eV for Br on Rb (−, spin 1/2), 4.25 eV for Br on Ti (3−), 1.93 eV for interstitial Br (−), 4.32 eV for Br on Ti (2−, spin 1/2), 4.99 eV for Ti on Br (−) and 5.15 eV for Br on Ti (−). Where a defect costs more at a greater charge, by these energies it never takes that charge with the Fermi level in the gap. Around the Rb vacancy (−), its 12 nearest Br (at first 3.62 to 3.85 Å away) move by under 0.05 Å on average.", "Br on Rb (+), Rb on Br (4+), Rb on Br (3+) and Ti on Br (6+) are left out, since each doesn't hold that charge here, and takes electrons from the valence band or from distant atoms. Br on Rb (4−), Br on Rb (3−), Br on Ti (5−), Br on Ti (4−), Rb on Br (2−), Rb on Br (−), Ti on Br (3−) and Ti on Br (2−) are left out, since each doesn't hold that charge here, and gives electrons to the conduction band or to distant atoms. Whether a defect holds a charge was tested only in PBEsol or r²SCAN, so a state that is left out might be held with the Fermi level between r²SCAN's band edge and HSE06's. The n-type limit lies beyond r²SCAN's own band edge, so such a state could pin the Fermi level sooner. A hole or an electron in a wide orbital that is made of a band's own states is taken to move with that band's edge from r²SCAN to HSE06. The formation energies above include that change, which is 0.44 eV for Br on Rb (3+, spin 1/2), 0.85 eV for Ti on Br (+) and 1.71 eV for Ti on Br (−)."]}, "run_times": {"this_property": ["Our DFT code, r²SCAN single point (24 atoms, 12 k-points): 10 s on 4 vCPUs (Intel Xeon).", "Our DFT code, r²SCAN single point (24 atoms, 60 k-points): 14 s on 16 vCPUs (Intel Xeon).", "Our DFT code, r²SCAN single point with band energies, 4 runs (24 atoms): from 10 s (45 k-points, bands at 4 k-points) to 16 s (12 k-points, bands at 55 k-points) on 16 vCPUs, summing to 54 s.", "Our DFT code, HSE06 single point with band energies (24 atoms, 12 k-points, bands at 3 k-points): 2.4 min on 32 vCPUs (Intel Xeon).", "Our DFT code, r²SCAN DFPT Γ-point phonons, permittivity and Born charges with their ground state (24 atoms, 24 k-points, further k-points of its own for the field's response): 94 s on 16 vCPUs (AMD EPYC).", "pydefect, finite-size charge corrections, 141 runs: 1 to 4 s each on 4 vCPUs, summing to 5.5 min.", "Its runs, timed or not, include those on the perfect crystal, and any on an element, but not those behind its hull of competing phases."]}}